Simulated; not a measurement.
{"formula": "Na2Li2MoO4", "space_group": "P-1", "property": "relaxed structure and formation energy", "method": {"name": "r²SCAN+U (U = 2.7 eV on Mo)", "program": "our DFT code", "known_error": "On oxides and halides with a U in our tests, it missed measured formation enthalpies by 0.03 eV per atom and volumes by 1% on average. Its competing phases and elements may have used any of our builds. Put on one zero, their energies agreed within 0.13 meV per atom in nine of ten, but about one magnetic run in fifty ended in another state."}, "notes": ["DFT took every step of the relaxation. No distortion of lower symmetry was looked for, except any that an order of spins or orbitals brings, so the crystal may be unstable against one.", "The hull is built from a list of measured and predicted phases of these elements, in the same method. Most of those were relaxed by a learned potential and then loosely by DFT, which in a few left the potential's cell as it was.", "The energies of the metals with a U, and of O₂, F₂ and Cl₂, each have a shift that is fitted to measured formation enthalpies.", "A label such as O1 counts that element's sites, in the structure's order.", "The crystal's structure is within 0.1 Å of space group C2/m.", "The formation energy is relative to bcc Na, bcc Li, Mo's fitted energy and O₂'s fitted energy.", "Our list of phases has no other structure of this formula, so none was compared.", "In r²SCAN+U, our DFT code puts Mo₂O₃, of which our lists have no measured sample, 0.2 eV per Mo below a mixture of Mo and MoO₂, with the metal at its fitted energy. VASP, whose U acts on other orbitals, puts it 0.1 eV above. So the energy of a reaction in which trivalent Mo changes its valence is unsure by a few tenths of an eV per Mo, which can bear on the energy above the hull.", "Its gap is called direct or indirect in the zone of the magnetic cell, which is twice as large as the crystal's primitive cell and folds its bands.", "The gap in r²SCAN+U may be too narrow, but a U on Mo or W can also open a gap in a crystal that is really a metal.", "r²SCAN+U can choose the wrong magnetic order, or give one to a crystal that really has none.", "With a U, an order of the d orbitals can distort a crystal far more than it really does."], "caution": "Some of these results are doubtful; see the notes after them.", "structure": {"cell": {"a": 3.155, "b": 5.622, "c": 6.254, "alpha": 92.16, "beta": 104.07, "gamma": 105.69}, "sites": [["Na", "2i", 0.3949, 0.5624, 0.2131], ["Li", "2i", 0.2747, 0.9283, 0.6194], ["Mo", "1a", 0, 0, 0], ["O", "2i", 0.0903, 0.8747, 0.3007], ["O", "2i", 0.3073, 0.76, 0.8852]], "relaxed_in": "r²SCAN+U (U = 2.7 eV on Mo)", "before_relaxation": {"source": "a calculated one from the Alexandria database", "space_group": "C2/m", "cell": {"a": 11.037, "b": 3.223, "c": 7.742, "beta": 127.92}, "sites": [["Na", "4i", 0.1768, 0, 0.7873], ["Li", "4i", 0.3455, 0, 0.62], ["Mo", "2a", 0, 0, 0], ["O", "4i", 0.212, 0, 0.2996], ["O", "4i", 0.4382, 0, 0.1167]]}}, "values": {"formation_energy_eV_per_atom": -1.997, "energy_above_hull_meV_per_atom": 16, "band_gap_eV": 1.61, "gap_is_direct": false, "least_direct_gap_eV": 1.63, "density_g_per_cm3": 3.55, "volume_Å3_per_atom": 11.44, "magnetic_order": "antiferromagnetic", "kind_of_order_is_decided_in_this_method": true, "net_moment_μB_per_formula_unit": 0.0, "dimensions_of_bonding": 3, "is_polar": false, "nearest_neighbours_Å": {"Li–O": 1.92, "Mo–O": 2.02, "Na–O": 2.32}, "neighbours": {"Na": "5 O at 2.32 to 2.38 Å [distorted NaO₅ square pyramid]", "Li": "4 O (1 at 1.92, 1 at 1.93 and 2 at 1.94 Å) [LiO₄, with angles of 94 to 144°]", "Mo": "6 O (2 at 2.02, 2 at 2.06 and 2 at 2.16 Å) [MoO₆ octahedron, angles 83 to 97°]", "O1": "3 Li (1 at 1.92, 1 at 1.93 and 1 at 1.94 Å), 1 Mo at 2.02 Å and 2 Na at 2.32 and 2.34 Å", "O2": "1 Li at 1.94 Å, 2 Mo at 2.06 and 2.16 Å and 3 Na (1 at 2.36 and 2 at 2.38 Å)"}, "shortest_distances_of_other_pairs_Å": {"Li–Li": 2.32, "Li–Mo": 2.78, "Na–Li": 2.83, "Na–Na": 3.0, "Mo–Mo": 3.15, "Na–Mo": 3.17}, "lowest_mixture_of_other_formulas": [{"formula": "Na4MoO5", "space_group": "P-1", "share_of_atoms": 0.37, "formation_energy_eV_per_atom": -2.021}, {"formula": "Li2O", "space_group": "Fm-3m", "share_of_atoms": 0.333, "formation_energy_eV_per_atom": -2.031, "structure_is_from": "the Materials Project"}, {"formula": "NaMoO2", "space_group": "R-3m", "share_of_atoms": 0.296, "formation_energy_eV_per_atom": -1.982, "structure_is_from": "the Materials Project"}], "energy_above_that_mixture_meV_per_atom": 16}, "notes_on_the_results": {"notes": ["The crystal's relaxation began in space group C2/m with 9 atoms in the primitive cell, and didn't keep that symmetry.", "Through its 5 O, Na shares edges with 4 Na, 1 Li and 3 Mo, and corners with 7 Li and 2 Mo. Through its 4 O, Li shares edges with 1 Na, 2 Li and 2 Mo, and corners with 7 Na, 2 Li (Li–O–Li 109°) and 1 Mo. Through its 6 O, Mo shares edges with 6 Na, 4 Li and 2 Mo, and corners with 4 Na and 2 Li.", "Against the structure on which the magnetic orders were first compared, the lowest one's relaxation strains the crystal by up to 1.2%.", "Occupations of the d shells' natural orbitals, out of 1 for each spin, with U = 2.7 eV on Mo: Mo, majority 0.99, 0.98, 0.38, 0.33, 0.30 and minority 0.34, 0.30, 0.24, 0.19, 0.15.", "The electrons with a U may settle in several states, and this is the lowest that a search found in this cell. The orbitals with a U have less symmetry than the starting structure, and the atoms were free to follow.", "A U works against bonds between atoms of Mo or W, and favours moments in their place. In our tests the U stretched the Mo–Mo pairs of four halides 0.6 to 0.7 Å beyond their measured lengths, which r²SCAN alone missed by 0.2 to 0.3. It stretched two other crystals' by 0.2, and left several as they were. In this crystal, atoms of Mo or W have moments, and their polyhedra share edges or faces. Not all such neighbours really bond. But if these do, their moments, their couplings and the gap may be false, and a form with shorter bonds may be more stable. An oxide may also seem much more stable than it is: of 36 with such moments, the U lowered the energy above the hull in 28, and by over 100 meV per atom in 11."]}, "run_times": {"relaxation_and_ground_state": ["The learned potential PET-MAD, first guess at the structure, which DFT may not use (9 atoms): 12 s on 4 vCPUs (Intel Xeon).", "Our DFT code, r²SCAN+U single point, 51 runs: from 5 s (9 atoms, 72 k-points, light settings) to 21 s (9 atoms, 96 k-points, spin-polarised) on 4 vCPUs (Intel Xeon), summing to 10 min.", "Our DFT code, r²SCAN+U single point, 12 runs (spin-polarised): from 7 s (36 atoms, 18 k-points, light settings) to 70 s (36 atoms, 108 k-points) on 16 vCPUs, summing to 3.6 min.", "Our DFT code, r²SCAN+U search for the lowest filling of the orbitals, 6 runs (spin-polarised, light settings): from 20 s (18 atoms, 12 k-points) to 1.9 min (9 atoms, 24 k-points) on 4 vCPUs (Intel Xeon), summing to 4.8 min.", "Our DFT code, r²SCAN+U relaxation, 13 runs (spin-polarised): from 5 s (9 atoms, 72 k-points, 2 steps) to 31 s (36 atoms, 30 k-points, 8 steps) on 16 vCPUs (Intel Xeon), summing to 3.8 min.", "Our DFT code, r²SCAN+U relaxation (9 atoms, 60 k-points, spin-polarised, 6 steps): 15 s on 4 vCPUs (Intel Xeon).", "Our DFT code, r²SCAN+U single point with band energies, 2 runs (18 atoms, 216 k-points, spin-polarised): 32 s (bands at 179 k-points) and 37 s (bands at 56 k-points) on 16 vCPUs (Intel Xeon).", "Together these used 3.3 vCPU-hours."]}}